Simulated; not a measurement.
{"title": "On β-Si₃N₄(0001) with 6.0 F and 6.0 NH per nm², one Si atom takes 1 NH₂ in exchange for the surface's halide", "sort": "ligand exchange", "process": "A model of a step in thermal atomic layer etching. Materials and reagents are varied systematically, so this pair needn't be a known or workable etch.", "surface": "β-Si₃N₄(0001) with 6.0 F and 6.0 NH per nm². The reacting atom is one of the top Si atoms, chosen for its bonds to F. It starts with 3 N and 1 F as neighbours, of which 1 F is terminal.", "notation": "Each energy is that of its equation's right side less the left, so it's negative where energy is released. What isn't in square brackets is a gas.", "series": [{"series": "On fluorides and fluorinated surfaces, a metal atom takes 1 NH₂ in exchange for the surface's halide", "what_changes": "the surface", "here": "β-Si₃N₄(0001) with 6.0 F and 6.0 NH per nm²"}, {"series": "On β-Si₃N₄(0001) with 6.0 F and 6.0 NH per nm², one Si atom takes 1 of an anionic ligand in exchange for the surface's halide", "what_changes": "the ligand", "here": "NH₂"}], "method": {"slab": "The slab was cut from the bulk crystal, with five atomic planes. Its lowest layers are held at the bulk's places, and their cut bonds are capped with H. Its top was annealed with the learned potential PET-MAD-S 1.6, and r²SCAN+rVV10 then chose among several forms. For this record DFT relaxed all but the 60 held atoms of the slab's 141 (Si₄₅N₆₀H₂₇F₉), in a periodic cell of 13.16 by 13.16 Å at 120° (1.50 nm²) that is 27.5 Å high.", "dft": "Plane-wave PAW DFT in our DFT code, with a cutoff of 570 eV (around which the plane waves fade out), the Γ point alone, Gaussian smearing of 0.02 eV and a dipole correction. Each gas is one molecule in a box, at the same cutoff. Structures were converged on r²SCAN+rVV10's own forces, to 0.03 eV/Å unless a doubt says otherwise, by our optimiser, in which a learned potential only chooses the next point. Each energy is then a single point with a search for lower electronic states, magnetic ones included. The values in HSE06-D3(BJ), rev-vdW-DF2, RPBE and ωB97M-V are such single points on r²SCAN+rVV10's structures, and not those methods' own minima or saddles. RPBE has no dispersion term, so can put a state that dispersion binds, as it does a large adsorbed molecule, far too high. The values on a finer k-mesh are single points on the same structures.", "search": "Each changed surface was searched with the potential PET-MAD-S 1.6, learned from r²SCAN without spin, with D3(BJ) added, in 144 relaxations from random starts, short hot dynamics, ligands placed anew and hops of anions. Only forms in which every ligand is whole and bonded to the reacting atom, and no other metal atom has moved by over 1.6 Å, were counted. None was counted in which a bridge between two other Si has opened. Molecules' shapes and spins were searched with the learned potential OrbMol-v2. DFT relaxed the lowest one or few of each, and its own lowest is given. A lower form may exist."}, "known_errors": ["This sort missed our check against the temperatures at which chlorosilanes and TiCl₄ begin to etch fluoride powders, which tests only an order. Over 17 cases, the energy of an atom's whole removal from one flat face in r²SCAN+rVV10 put 28 of 38 like pairs (74%) in the measured order, where the mark was 75% and chance gives 50%. Those cases rest on seven slabs, and no other ligand or sort of surface was tested.", "A search with twice the effort and another seed led DFT to a form of one of the changed surfaces over 0.1 eV lower in 11 of 46 repeated cases (by up to 1.33 eV). Those repeats were made without any deeper search. On halides, slabs with 1.5 to 2.1 times the atoms changed 12 cases' energies by 0.076 eV on average (2.1% of their mean size), and by at most 0.22. VASP, on the same structures and where it found the same total moments, changed 26 cases' energies by 0.035 eV on average (1.3% of their mean size), and by at most 0.18. A finer k-mesh changed 24 cases' energies by 0.007 eV on average (0.2% of their mean size), and by at most 0.08.", "With two or more ligands on the atom, one search alone can miss a far lower form. ", "Molecules and crystals passed our check of the changes between like cases, against measured or tabulated enthalpies, which include the vibrations that these energies lack. r²SCAN+rVV10's mean errors, with their shares of the enthalpies' mean size, were 0.17 eV (5%) for 19 sublimations of halides, 0.10 eV (9%) for 13 gaseous dimers and adducts, 0.31 eV (33%) for 9 gas reactions that each exchange two to four F for Cl (half of it from InF₃ alone) and 0.33 eV (35%) for 4 reactions that form gaseous acetylacetonates. In the first two groups its values mostly lie above the enthalpies. On r²SCAN+rVV10's structures the four shares were 4, 8, 50 and 52% in HSE06-D3(BJ); 11, 10, 39 and 46% in rev-vdW-DF2; 43, 42, 41 and 53% in RPBE; 4, 5, 35 and 24% in ωB97M-V.", "Energies are electronic ones, extrapolated to no smearing, with no zero-point, thermal or entropy terms and no spin–orbit coupling. They hold for this slab and coverage, and the slab's size wasn't varied for this case.", "These are differences between minima. No barrier was calculated, nor any decomposition of the ligands, and each gas is the one written molecule, though some would condense or form larger ones."], "values": [{"quantity": "energy to take up the last ligand from its acid", "definition": "[the starting surface] + NH₃ → [the surface with 1 NH₂ on its Si atom and 1 F fewer] + HF", "eV": {"r²SCAN+rVV10": 0.95, "HSE06-D3(BJ)": 0.82, "rev-vdW-DF2": 0.86, "RPBE": 1.0, "ωB97M-V": 0.87, "r²SCAN+rVV10 on a finer k-mesh": 0.95}, "agreement": "The 4 methods with dispersion agree on the sign, and span 0.13 eV, or 14% of r²SCAN+rVV10's value. RPBE, without dispersion, has the same sign as r²SCAN+rVV10."}], "states": {"about": "All of these are r²SCAN+rVV10's, unless a key names another method. An atom's number is its place in the cell, and a bonded neighbour is any atom within about 1.3 times the sum of the covalent radii. A slab's gap and edges are those of the whole thin slab at its k-points, surface states and underside included, so they aren't the material's own. The dipole is the whole cell's, and is positive where its positive end is on top. Numbers differ from state to state. Positions are those of the reacting atom, its ligands and their bonded neighbours, or of the atoms around a vacancy, with the vacuum along +z.", "each": [{"state": "the starting surface", "formula": "Si₄₅N₆₀H₂₇F₉", "bonded_neighbours_Å": {"Si85": "F133 1.59, N99 1.69, N94 1.71, N79 1.72"}, "bonds_that_tie_it_to_the_surface_Å": {"Si85": [1.69, 1.71, 1.72]}, "bader_charges_e": {"Si85": 3.27}, "gap_eV": {"r²SCAN+rVV10": 4.66, "HSE06-D3(BJ)": 5.05}, "band_edges_from_the_vacuum_eV": {"r²SCAN+rVV10": {"highest_filled": -6.26, "lowest_empty": -1.6}, "HSE06-D3(BJ)": {"highest_filled": -6.92, "lowest_empty": -1.87}}, "dipole_e_Å": -0.94, "positions_Å": "N79 2.00 1.40 11.54; Si85 1.55 2.22 12.98; N94 2.19 3.80 13.13; N99 -0.14 2.35 12.94; F133 2.05 1.40 14.25"}, {"state": "the surface with 1 NH₂ on its Si atom and 1 F fewer", "formula": "Si₄₅N₆₁H₂₉F₈", "other_starts_relaxed_by_dft_lie_higher_by_eV": [0.0], "bonded_neighbours_Å": {"Si85": "N99 1.70, N141 1.72, N94 1.73, N79 1.74"}, "bonds_that_tie_it_to_the_surface_Å": {"Si85": [1.7, 1.73, 1.74]}, "ligands'_bonds_to_metal_atoms_Å": ["NH₂: N141–Si85 1.72"], "rise_from_its_starting_place_Å": 0.06, "bader_charges_e": {"Si85": 3.23, "N141": -1.57, "sum over the ligands": -0.79}, "gap_eV": {"r²SCAN+rVV10": 4.67, "HSE06-D3(BJ)": 5.05}, "band_edges_from_the_vacuum_eV": {"r²SCAN+rVV10": {"highest_filled": -5.97, "lowest_empty": -1.31}, "HSE06-D3(BJ)": {"highest_filled": -6.63, "lowest_empty": -1.57}}, "dipole_e_Å": -0.69, "positions_Å": "N79 1.98 1.39 11.56; Si85 1.54 2.19 13.04; N94 2.20 3.79 13.14; N99 -0.15 2.37 12.93; N141 2.06 1.40 14.47; H142 1.55 0.58 14.76; H143 2.20 2.01 15.25"}, {"state": "NH₃", "formula": "NH₃", "bonded_neighbours_Å": {"H1": "N2 1.01"}, "bader_charges_e": {"H1": 0.35, "N2": -1.05}}, {"state": "HF", "formula": "HF", "bonded_neighbours_Å": {"H1": "F2 0.92"}, "bader_charges_e": {"H1": 0.72, "F2": -0.72}}]}, "notes_on_the_results": {"doubts": ["The crystal's own narrow channels run straight through the slab, to its held back. Its lowest empty level lies at its back."]}, "run_times": ["r²SCAN+rVV10 relaxation in our DFT code, with the learned potential PET-MAD choosing the steps, 3 runs (141 to 143 atoms): 50 to 111 s each on 16 vCPUs (AMD EPYC).", "r²SCAN+rVV10 single point in our DFT code, with a search for lower electronic states, 5 runs (141 to 143 atoms): 74 to 247 s each on 16 vCPUs (AMD EPYC, AMD EPYC 9755, Intel Xeon 6975P-C).", "search for low forms with the learned potential PET-MAD and D3(BJ) (141 atoms): 2,377 s on 32 vCPUs (Intel Xeon).", "rev-vdW-DF2 single point in our DFT code, with a search for lower electronic states, 2 runs (141 to 143 atoms): 42 to 62 s each on 16 vCPUs (AMD EPYC, Intel Xeon 6975P-C).", "RPBE single point in our DFT code, with a search for lower electronic states, 2 runs (141 to 143 atoms): 34 to 48 s each on 16 vCPUs (AMD EPYC, AMD EPYC 9755).", "HSE06-D3(BJ) single point in our DFT code, with a search for lower electronic states (141 atoms): 18 s on one H200.", "ωB97M-V single point in our DFT code, with a search for lower electronic states (141 atoms): 32 s on one H200.", "search for low forms with the learned potential PET-MAD and D3(BJ) (143 atoms): 1,274 s on 16 vCPUs (Intel Xeon).", "HSE06-D3(BJ) single point in our DFT code, with a search for lower electronic states (143 atoms): 408 s on 16 vCPUs (Intel Xeon 6975P-C).", "ωB97M-V single point in our DFT code, with a search for lower electronic states (143 atoms): 962 s on 16 vCPUs (Intel Xeon 6975P-C).", "search for a molecule's low forms with the learned potential OrbMol-v2, 2 runs (2 to 4 atoms): 16 to 19 s each on 8 vCPUs (AMD EPYC).", "r²SCAN+rVV10 relaxation of a molecule in our DFT code, with the learned potential OrbMol-v2 choosing the steps, 2 runs (2 to 4 atoms): 12 to 25 s each on 16 vCPUs (AMD EPYC, Intel Xeon).", "r²SCAN+rVV10 single point of a molecule in our DFT code, with a search for lower electronic states, 4 runs (2 to 4 atoms): 27 to 81 s each on 8 vCPUs (AMD EPYC, Intel Xeon).", "rev-vdW-DF2 single point of a molecule in our DFT code, with a search for lower electronic states, 2 runs (2 to 4 atoms): 18 to 50 s each on 8 vCPUs (AMD EPYC, Intel Xeon).", "RPBE single point of a molecule in our DFT code, with a search for lower electronic states, 2 runs (2 to 4 atoms): 9 to 29 s each on 8 vCPUs (AMD EPYC, Intel Xeon).", "HSE06-D3(BJ) single point of a molecule in our DFT code, with a search for lower electronic states, 2 runs (2 to 4 atoms): 19 to 54 s each on 8 vCPUs (AMD EPYC, Intel Xeon).", "ωB97M-V single point of a molecule in our DFT code, with a search for lower electronic states, 2 runs (2 to 4 atoms): 66 to 191 s each on 8 vCPUs (AMD EPYC, Intel Xeon)."]}